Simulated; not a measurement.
{"film": "amorphous SiO₂ of ordinary density, built by bond switching", "guest": "Mn", "method": "Plane-wave PAW DFT in our DFT code, at Γ, in fixed periodic cells with one added atom of the guest. Many starts were proposed by a learned potential, and r²SCAN found every structure here, with a cutoff of 330 eV, coarse grids and a held total spin. Energies are single points at those structures, with a free spin and the program's search for lower electronic states, in r²SCAN, r²SCAN+rVV10 and PBEsol at 570 eV, and in HSE06 and DD-PBE0 at 510 eV. (The cutoffs are smooth, and the program's warnings quote their upper ends, 10% higher.) Another method may prefer another site, spin or path than r²SCAN's. DD-PBE0 is PBE0 with 1/ε∞ of exact exchange, here 0.47. A full shell with a wide gap was tested for a magnetic state only in r²SCAN. There is no spin–orbit coupling, and no thermal or zero-point term. A cell's highest filled and lowest empty Kohn–Sham levels are given where they lie at the guest, shifted for its images, which can put them outside the gap.", "cells": "The film is modelled by 5 periodic cells, with no surface, which were chosen from 12 for a low energy and a wide gap. Each was built from chosen groups, with no dangling bond, by Wooten, Winer and Weaire's bond switching on our own rough springs, at a chosen 2.2 g/cm³, so its chemistry is assumed, and a deposited film has more defects. The learned potential PET-MAD-S 1.6 then relaxed each, with or without a brief anneal, and kept whichever of 50 or more local disturbances lowered it, and r²SCAN+rVV10 relaxed it to zero stress. This record uses 2 of them.", "check_against_measurements": "We found no measured energy of solution or charge level to check these against. Ten ions' bonds in silica, two silicate glasses and As₂Se₃ were a mean of 3.7% from those in X-ray absorption, and mostly too long, which missed our mark of 3%. The measured ions have compensating charges nearby, which these lack, and six are in a glass of another composition.", "known_errors": "Cells scatter by a median 0.14 eV, and in 10 trials another seed's first search moved the stablest energy by a mean of 0.15 eV (each about 6% of a typical one), and at worst by 0.65 eV. In cells four times as large, 9 energies at charge +1 moved by a mean of 0.02 eV (about 1%), 16 at +2 by 0.10 eV (2%), and 10 at higher charges by 0.25 eV (5%), and at worst by 0.53 eV. About a tenth of charged sites have a potential that is centred away from the guest, and can be further off. VASP's r²SCAN, at the same structures, differed from 21 energies of solution by a mean of 0.04 eV (1.5%). A search twice as hard found a site over 0.1 eV lower for 16 of 81 charges, and ended that much higher for 3. Real films have rarer and deeper sites, and other defects, than a few small cells do, and their density may differ.", "film_alone": {"atoms_in_a_cell": {"Si": 36, "O": 72}, "density_g_per_cm3": 2.27, "r²SCAN_permittivity_at_Γ_as_a_median_of_three_cells": {"static": 3.81, "optical": 2.13}, "gap_at_Γ_eV": {"r²SCAN": 6.45, "r²SCAN+rVV10": 6.32, "PBEsol": 5.72, "HSE06": 7.55, "DD-PBE0": 10.63}}, "definitions": "An energy of solution is that of moving one atom from its own crystal (Mn started in its antiferromagnetic tetragonal (γ) form, which in r²SCAN and r²SCAN+rVV10 slides to bcc, relaxed in each semilocal method on a dense mesh), or from the vacuum, to the lowest site found in a cell. Any electrons go to or from the middle of that method's gap. A real contact sets another Fermi level, and each eV higher adds the charge × 1 eV, so a negative energy needn't mean that the metal dissolves. A charge is the whole cell's, and needn't be the guest's oxidation state. Its images are corrected by Kumagai and Oba's scheme. Charges from 0 to +3 were tried. A learned potential relaxed over 100 starts in a cell, in its voids and its bonds, and at each charge r²SCAN relaxed the lowest few and some others. In cell 1 r²SCAN also started from low sites found there for Ag. In cell 2 r²SCAN also started from low sites found there for Ca. The guest replaces no atom, so a slow reaction with the film could end lower. A charge has values only if r²SCAN leaves no loose electron, hole or spin in the film in at least half of the cells, though the film's own bonds may take up or give a pair of electrons. A level under 0 or over the gap lies in a band. Two of the film's atoms count as bonded up to 0.33 Å over their covalent radii's sum, unless both are Si, Ge, B or P and they share two or more N, O or C neighbours. A bond is listed as broken or made only if their distance also changes by over 0.5 Å, and a metal's contacts with metals, Si or Ge aren't listed.", "stablest_charge_at_mid-gap": {"r²SCAN": "+1", "r²SCAN+rVV10": "+1", "PBEsol": "+2", "HSE06": "+2", "DD-PBE0": "+2"}, "its_mean_energy_of_solution_eV": {"from_its_crystal": {"r²SCAN": 1.95, "r²SCAN+rVV10": 1.84, "PBEsol": 3.23}, "from_the_free_atom": {"r²SCAN": -1.27, "r²SCAN+rVV10": -1.61, "PBEsol": -1.33, "HSE06": -1.34, "DD-PBE0": -2.19}}, "references'_moments_μB": {"the_free_atom": 5.0, "an_atom_of_its_crystal": {"r²SCAN": 3.7, "r²SCAN+rVV10": 3.7, "PBEsol": 0.9}}, "mean_charge_levels_over_the_valence_edge_eV": {"r²SCAN": {"+3/+2": -1.25, "+2/+1": 3.09, "+1/0": 3.51}, "r²SCAN+rVV10": {"+3/+2": -1.25, "+2/+1": 3.08, "+1/0": 3.52}, "PBEsol": {"+3/+2": -0.95, "+2/0": 2.89}, "HSE06": {"+3/+2": -0.82, "+2/+1": 4.02, "+1/0": 4.42}, "DD-PBE0": {"+3/+2": 0.34, "+2/+1": 5.98, "+1/0": 6.52}}, "methods_agree_on": {"the_stablest_charge": false, "the_sign_from_its_crystal": true, "the_sign_from_the_free_atom": true}, "by_charge": {"0": {"mean_from_its_crystal_eV": {"r²SCAN": 2.24, "r²SCAN+rVV10": 2.2, "PBEsol": 3.3}, "mean_from_the_free_atom_eV": {"r²SCAN": -0.98, "r²SCAN+rVV10": -1.26, "PBEsol": -1.25, "HSE06": -0.46, "DD-PBE0": -0.32}, "r²SCAN_lowest_sites": {"cell 1": {"from_its_crystal_eV": 2.69, "film's_bonds_changed": {"broken": {"Si–O": 1}}, "neighbours_Å": "O 1.88, O 2.16, Si 2.41", "guest's_Bader_charge_e": 1.09, "cell's_moment_μB": 5.0, "guest's_Hirshfeld_moment_μB": 4.66, "highest_filled_level": {"over_the_film's_valence_edge_eV": 2.97, "share_on_the_guest": 0.52}, "lowest_empty_level": {"over_the_film's_valence_edge_eV": 5.49, "share_on_the_guest": 0.81}, "atoms_within_3.6_Å_of_the_guest_xyz": "O -0.04 0.33 1.85; O -0.48 -2.08 -0.32; Si -0.66 2.29 -0.36; O 2.12 -2.09 -0.76; Si -1.56 -2.57 0.86; Si 0.76 -2.93 -1.03; O 0.02 3.20 0.85; Si -0.84 0.81 3.12; O -0.05 2.84 -1.77; O -2.83 -1.57 0.85; O -0.68 -2.47 2.19; O -2.25 2.72 -0.38"}, "cell 2": {"from_its_crystal_eV": 1.8, "film's_bonds_changed": {"broken": {"Si–O": 1}}, "neighbours_Å": "O 1.88, O 2.35, Si 2.46", "guest's_Bader_charge_e": 1.17, "cell's_moment_μB": 5.0, "guest's_Hirshfeld_moment_μB": 4.63, "highest_filled_level": {"over_the_film's_valence_edge_eV": 3.11, "share_on_the_guest": 0.44}, "lowest_empty_level": {"over_the_film's_valence_edge_eV": 5.73, "share_on_the_guest": 0.82}, "atoms_within_3.6_Å_of_the_guest_xyz": "O -0.76 -0.28 -1.70; O 1.97 1.24 -0.38; Si 1.77 -1.71 0.07; O -2.61 -1.31 0.64; O -1.07 2.78 0.70; O 0.21 2.83 -1.53; O -0.72 -2.44 2.02; Si -1.67 -1.25 -2.55; O 1.69 -2.49 -1.36; O -1.63 1.22 2.60; Si 3.30 0.60 0.35; Si 1.78 2.69 -1.11; O 3.27 -1.00 0.09; O 1.71 -2.94 1.17"}}}, "+1": {"mean_from_its_crystal_eV": {"r²SCAN": 1.95, "r²SCAN+rVV10": 1.84, "PBEsol": 3.39}, "mean_from_the_free_atom_eV": {"r²SCAN": -1.27, "r²SCAN+rVV10": -1.61, "PBEsol": -1.17, "HSE06": -1.1, "DD-PBE0": -1.53}, "r²SCAN_lowest_sites": {"cell 1": {"from_its_crystal_eV": 1.95, "charge_correction_in_that_eV": 0.47, "film's_bonds_changed": "none", "neighbours_Å": "O 2.29, O 2.29, O 2.58", "guest's_Bader_charge_e": 0.92, "cell's_moment_μB": 6.0, "guest's_Hirshfeld_moment_μB": 5.62, "highest_filled_level": {"over_the_film's_valence_edge_eV": 1.95, "share_on_the_guest": 0.73}, "lowest_empty_level": {"over_the_film's_valence_edge_eV": 3.93, "share_on_the_guest": 0.93}, "atoms_within_3.6_Å_of_the_guest_xyz": "O -1.10 2.00 0.15; O -0.86 -0.67 -2.01; O 0.18 1.68 -1.95; Si -0.65 0.68 -2.96; Si -0.55 2.91 -1.13; Si -1.27 -2.22 -2.50; O -1.36 -0.49 3.29"}, "cell 2": {"from_its_crystal_eV": 1.95, "charge_correction_in_that_eV": 0.47, "film's_bonds_changed": "none", "neighbours_Å": "O 2.30, O 2.48, O 2.54", "guest's_Bader_charge_e": 0.96, "cell's_moment_μB": 6.0, "guest's_Hirshfeld_moment_μB": 5.51, "highest_filled_level": {"over_the_film's_valence_edge_eV": 2.62, "share_on_the_guest": 0.64}, "lowest_empty_level": {"over_the_film's_valence_edge_eV": 4.19, "share_on_the_guest": 0.92}, "atoms_within_3.6_Å_of_the_guest_xyz": "O 0.76 1.05 -1.90; O -0.90 2.16 0.84; O -2.28 0.06 -1.12; O 0.65 -1.34 -2.33; O 2.00 -2.06 -0.20; Si 0.43 0.02 -3.16; Si -3.33 -0.18 0.13; O -2.84 -1.54 0.87; Si -2.07 1.85 1.96; O 1.09 3.22 -0.49; Si 1.96 -2.16 -1.83; O -1.42 0.85 3.04; Si 1.32 2.60 -1.95; Si 0.05 3.48 0.73; O -3.21 1.08 1.13"}}}, "+2": {"mean_from_its_crystal_eV": {"r²SCAN": 2.08, "r²SCAN+rVV10": 1.92, "PBEsol": 3.23}, "mean_from_the_free_atom_eV": {"r²SCAN": -1.14, "r²SCAN+rVV10": -1.54, "PBEsol": -1.33, "HSE06": -1.34, "DD-PBE0": -2.19}, "r²SCAN_lowest_sites": {"cell 1": {"from_its_crystal_eV": 2.1, "charge_correction_in_that_eV": 1.7, "film's_bonds_changed": "none", "neighbours_Å": "O 2.05, O 2.08, O 2.14, O 2.15, O 2.43", "guest's_Bader_charge_e": 1.57, "cell's_moment_μB": 5.0, "guest's_Hirshfeld_moment_μB": 4.61, "highest_filled_level": {"over_the_film's_valence_edge_eV": -1.08, "share_on_the_guest": 0.63}, "lowest_empty_level": {"over_the_film's_valence_edge_eV": 2.72, "share_on_the_guest": 0.88}, "atoms_within_3.6_Å_of_the_guest_xyz": "O 0.25 1.79 0.97; O 0.69 -0.10 -1.96; O -1.83 -0.43 1.02; O -0.10 -2.02 -0.71; O -1.96 0.84 -1.17; Si -2.71 0.78 0.28; Si 0.36 -1.71 -2.25; Si 1.71 2.15 1.74; O -0.82 -2.75 1.56; Si 0.17 -3.24 0.39; Si 0.93 1.24 -2.92; Si -2.25 -2.01 1.36; Si -0.97 2.97 1.14; O -2.38 2.20 0.94; O 2.93 1.72 0.80; O 1.74 -3.02 0.71; O -0.43 2.13 -2.82"}, "cell 2": {"from_its_crystal_eV": 2.07, "charge_correction_in_that_eV": 1.69, "film's_bonds_changed": "none", "neighbours_Å": "O 2.17, O 2.19, O 2.22, O 2.27, O 2.36, O 2.60", "guest's_Bader_charge_e": 1.58, "cell's_moment_μB": 5.0, "guest's_Hirshfeld_moment_μB": 4.64, "lowest_empty_level": {"over_the_film's_valence_edge_eV": 2.59, "share_on_the_guest": 0.89}, "atoms_within_3.6_Å_of_the_guest_xyz": "O 1.39 1.66 0.15; O -0.29 -0.07 2.17; O 1.73 -1.20 -0.71; O -2.09 0.57 0.66; O -0.60 -2.03 -1.04; O -0.87 2.33 -0.74; Si 0.89 -2.65 -0.64; Si 0.32 2.91 0.20; Si -1.93 0.29 2.28; Si -2.38 1.93 -0.25; Si 2.83 -0.21 -1.51; O 1.95 0.82 -2.44; O 0.70 -3.07 0.91; O -0.17 2.86 1.71; Si 0.67 -0.73 3.37"}}}, "+3": {"mean_from_its_crystal_eV": {"r²SCAN": 6.55, "r²SCAN+rVV10": 6.33, "PBEsol": 7.03}, "mean_from_the_free_atom_eV": {"r²SCAN": 3.33, "r²SCAN+rVV10": 2.87, "PBEsol": 2.48, "HSE06": 3.26, "DD-PBE0": 2.78}, "r²SCAN_lowest_sites": {"cell 1": {"from_its_crystal_eV": 6.78, "charge_correction_in_that_eV": 3.71, "film's_bonds_changed": "none", "neighbours_Å": "O 1.92, O 1.93, O 1.94, O 2.00, O 2.27", "guest's_Bader_charge_e": 1.84, "cell's_moment_μB": 4.0, "guest's_Hirshfeld_moment_μB": 3.76, "lowest_empty_level": {"over_the_film's_valence_edge_eV": -1.96, "share_on_the_guest": 0.56}, "atoms_within_3.6_Å_of_the_guest_xyz": "O 0.89 0.00 -1.70; O -1.57 -0.33 1.09; O 0.06 -1.86 -0.55; O 0.42 1.73 0.90; O -1.81 0.80 -1.12; Si -2.56 0.85 0.34; Si 0.57 -1.62 -2.13; O -0.59 -2.65 1.70; Si -2.05 -1.95 1.51; Si 0.38 -3.17 0.53; Si 1.12 1.33 -2.77; O -2.20 2.30 0.91; Si -0.77 3.01 1.17; Si 1.86 2.12 1.80; O -0.24 2.20 -2.63; Si -1.77 1.67 -2.57; O -0.70 -1.79 -3.01"}, "cell 2": {"from_its_crystal_eV": 6.33, "charge_correction_in_that_eV": 3.46, "film's_bonds_changed": {"broken": {"Si–O": 1}, "made": {"Si–O": 1}}, "neighbours_Å": "O 1.76, O 1.97, O 1.99, O 2.04, O 2.35", "guest's_Bader_charge_e": 1.81, "cell's_moment_μB": 4.0, "guest's_Hirshfeld_moment_μB": 3.72, "lowest_empty_level": {"over_the_film's_valence_edge_eV": -0.67, "share_on_the_guest": 0.56}, "atoms_within_3.6_Å_of_the_guest_xyz": "O -0.47 1.58 0.63; O 0.53 -1.85 -0.43; O -1.45 0.56 -1.25; O -0.41 -1.15 1.63; O 1.36 -0.05 -1.92; Si -1.73 1.97 -0.35; Si 0.33 -2.59 1.07; Si 1.55 -1.68 -1.76; Si -2.57 -0.41 -2.03; Si -1.43 -0.78 2.95"}}}}, "run_times": ["the guest's starting places, by geometry alone, 2 runs: 7 to 8 s each on 4 vCPUs (AMD EPYC 9755).", "relaxations with a learned potential, and not DFT, 16 runs (109 atoms): 5 to 25 s each on one shared H100.", "relaxations at each charge, in r²SCAN at the searches' cutoff, in our DFT code, 2 runs (109 atoms): 193 to 245 s each on one H100.", "relaxations at each charge, in r²SCAN at the searches' cutoff, in our DFT code, 10 runs (109 atoms): 214 to 1,899 s each on 4 vCPUs (AMD EPYC 9755).", "single points in r²SCAN, then r²SCAN+rVV10, then PBEsol, with the search for lower states, in our DFT code, 10 runs (108 to 109 atoms): 51 to 246 s each on 8 vCPUs (AMD EPYC, AMD EPYC 9755).", "single points in HSE06, then DD-PBE0, with the search for lower states, in our DFT code, 2 runs (108 atoms): 14 to 21 s each on one H200.", "relaxations of the film with the guest taken out, in r²SCAN at the searches' cutoff, in our DFT code, 2 runs (108 atoms): 213 to 234 s each on 4 vCPUs (AMD EPYC 9755).", "single points in HSE06, then DD-PBE0, with the search for lower states, in our DFT code, 8 runs (109 atoms): 28 to 49 s each on one H100.", "the free atom in r²SCAN, in our DFT code (1 atoms): 28 s on 8 vCPUs (AMD EPYC).", "the free atom in r²SCAN+rVV10, in our DFT code (1 atoms): 37 s on 8 vCPUs (AMD EPYC).", "the free atom in PBEsol, in our DFT code (1 atoms): 21 s on 8 vCPUs (AMD EPYC).", "the free atom in HSE06, in our DFT code (1 atoms): 31 s on 8 vCPUs (AMD EPYC).", "the free atom in DD-PBE0, in our DFT code (1 atoms): 44 s on 8 vCPUs (AMD EPYC).", "the guest's own crystal, relaxed in r²SCAN, in our DFT code (2 atoms): 22 s on 8 vCPUs (AMD EPYC).", "the guest's own crystal, relaxed in r²SCAN+rVV10, in our DFT code (2 atoms): 30 s on 8 vCPUs (AMD EPYC).", "the guest's own crystal, relaxed in PBEsol, in our DFT code (2 atoms): 14 s on 8 vCPUs (AMD EPYC)."]}